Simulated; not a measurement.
{"reaction": "CoCp(CO)(CNMe) → CoCp(CO) + CNMe", "what": "Loss of CNMe from carbonyl(cyclopentadienyl)(methyl isocyanide)cobalt as a neutral molecule, in the gas", "ligands": {"Cp": "cyclopentadienyl", "CO": "carbonyl", "CNMe": "methyl isocyanide"}, "about": "Each species is calculated as one uncharged molecule in vacuum, in its lowest form found, whatever its form in a real solid, liquid or vapour. Molecules are chosen to fill series, and some have never been made.", "series": ["Loss of CNMe from MCp(CO)(CNMe) as a neutral molecule, in the gas", "Loss of L from CoCp(CO)L as a neutral molecule, in the gas"], "method": {"program": "The DFT code, in Gaussian basis sets, with all electrons and scalar relativity (X2C).", "structures": "Shapes, conformers and spins were searched with the learned potential OrbMol-v2. The lowest few of each spin were then relaxed in PBE0-D3(BJ), which also gave the harmonic vibrations. That used x2c-TZVPPall on C and H, and the energies' basis on other atoms.", "energies": "Single points on those structures, each with a search for lower electronic states, in x2c-TZVPPall (quadruple zeta from K on) with added diffuse functions, and with no counterpoise correction. Open shells are unrestricted, and so is a singlet where that lowers it. Each species has the spin that is lowest in ωB97M-V, which is the main method. ωB97M(2) is a double hybrid. Its second-order term can fail badly for a partly filled d shell, above all in the first row.", "CCSD(T)": "On restricted Hartree–Fock orbitals, in x2c-TZVPPall, plus MP2's change on going to x2c-QZVPPall with added diffuse functions. Hf to Hg instead have cc-pwCVTZ-PP and cc-pwCVQZ-PP, with core potentials. The valence is correlated, with any shells just under it, and the rest is frozen. It isn't extrapolated to a complete basis.", "thermal_terms": "An ideal gas at 1 bar, of rigid rotors with PBE0-D3(BJ)'s unscaled harmonic vibrations. The entropy of modes under about 100 cm⁻¹ is damped by Grimme's formula. Only one conformer counts, so entropies and free energies of floppy molecules are rough. All the methods share these terms, and the spin–orbit shift.", "charges_and_bond_orders": "Intrinsic charges and spin populations come from the DFT code's own form of intrinsic atomic orbitals, and bond orders are Wiberg–Mayer indices in similar orbitals.", "spin_orbit_coupling": "Only degenerate radicals' first-order lowering is counted, from their PBE0 orbitals, or for a free atom from the DFT code's built-in PBE atom."}, "check_against_measurements": "On 25 measured binding enthalpies of neutral ligands (mostly CO on transition metals, and amines and ethers on group 13), ωB97M-V is off by a mean of 13 kJ/mol (12%), and misses the marks that were set beforehand. Its changes between like molecules are 52% off, and 23 of the 27 clear ones have the right sign. The other methods' mean errors are PBE0-D3(BJ) 14% (a miss), r²SCAN-D4 17% (a miss), ωB97M(2) 27% (a miss), CCSD(T) 9.9% on 18. CCSD(T)'s leaves out 2 cases with a free Cu atom or opposed spins, withheld by a rule made after this check showed that such values can be far off.", "check_of_the_search": "Of 139 random reactions that were searched again, with 2.5 times the effort and other random starts, 0 of 263 species and 2 of 32 saddles came out over 4 kJ/mol lower. The largest fall in a barrier was 41 kJ/mol (13%). The reaction enthalpies moved by a mean of 0.1 kJ/mol (0.04%). That leaves out 1 whose repeat hadn't ended.", "doubts": ["Some of these results are doubtful; see the notes after them."], "products_less_reactants": {"enthalpy_at_298_K_kJ_per_mol": {"ωB97M-V": 112.3, "PBE0-D3(BJ)": 132.6, "r²SCAN-D4": 183.1, "ωB97M(2)": 296.7, "CCSD(T)": 180.7}, "agreement": "The 5 values agree on its sign. They span 184 kJ/mol, or 164% of ωB97M-V's.", "its_parts_kJ_per_mol": {"ωB97M-V electronic energy": 121.8, "spin–orbit shift": 0.0, "PBE0-D3(BJ) zero-point energy": -10.3, "heating to 298 K": 0.8}, "PBE0-D3(BJ)_entropy_at_298_K_J_per_mol_K": 151, "ωB97M-V_Gibbs_energy_at_1_bar_kJ_per_mol": {"298 K": 67, "500 K": 34, "700 K": 1}, "D3(BJ)_dispersion's_part_of_PBE0's_value_kJ_per_mol": 10.0}, "the_broken_bond_in_PBE0-D3(BJ)": {"ligand": "CNMe", "distances_Å": {"Co–C": 1.763}, "bond_order": 0.83, "relaxed_force_constant_N_per_m": 307, "ligand's_intrinsic_charge_e": 0.0, "ligand's_Bader_charge_e": -0.05, "electronic_energy_to_part_the_unrelaxed_fragments_kJ_per_mol": 161, "their_relaxation_afterwards_kJ_per_mol": {"the rest": -19, "the ligand": 0}}, "ceilings_on_the_rate": {"method": "A rough ceiling, as no path was searched: the equilibrium constant, times the rate at which the two products would rejoin if every collision of hard spheres 5 Å across did so, and at most kT/h. A barrier to rejoining, a change of spin or the need to line up makes the real rate lower, perhaps by powers of ten. It's the forward rate alone, in the high-pressure limit, so a small molecule at a reactor's pressure can be far slower, and a surface far faster. The rates aren't checked against measurements, and an error of 10 kJ/mol changes one 8-fold at 300 °C. The methods share their entropies, whose error can be tenfold too, and isn't in the spread.", "200 °C": {"log10_of_the_rate_per_s": {"ωB97M-V": 5.6, "PBE0-D3(BJ)": 3.3, "r²SCAN-D4": -2.2, "ωB97M(2)": -14.8, "CCSD(T)": -2.0}, "spread_across_methods_in_powers_of_ten": 20.4, "in_ωB97M-V": {"set_by": "the products' parting", "ΔH_kJ_per_mol": 111, "log10_of_the_prefactor_of_exp(−ΔH/RT)_per_s": 17.8}}, "300 °C": {"log10_of_the_rate_per_s": {"ωB97M-V": 7.8, "PBE0-D3(BJ)": 5.9, "r²SCAN-D4": 1.3, "ωB97M(2)": -9.0, "CCSD(T)": 1.6}, "spread_across_methods_in_powers_of_ten": 16.8, "in_ωB97M-V": {"set_by": "the products' parting", "ΔH_kJ_per_mol": 110, "log10_of_the_prefactor_of_exp(−ΔH/RT)_per_s": 17.8}}, "400 °C": {"log10_of_the_rate_per_s": {"ωB97M-V": 9.3, "PBE0-D3(BJ)": 7.8, "r²SCAN-D4": 3.8, "ωB97M(2)": -5.0, "CCSD(T)": 4.0}, "spread_across_methods_in_powers_of_ten": 14.3, "in_ωB97M-V": {"set_by": "the products' parting", "ΔH_kJ_per_mol": 108, "log10_of_the_prefactor_of_exp(−ΔH/RT)_per_s": 17.7}}}, "species": [{"species": "CoCp(CO)(CNMe)", "name": "carbonyl(cyclopentadienyl)(methyl isocyanide)cobalt", "formula": "C8H8CoNO", "spin": "singlet", "spins_tried": ["singlet", "triplet"], "starts_relaxed": {"by the learned potential": 66, "by DFT, until clearly higher": 3}, "in_PBE0-D3(BJ)": {"bonds_to_the_centre": [{"ligand": "Cp", "count": 1, "binds": "by 5 of its 5 possible donor atoms", "distances_Å": {"Co–C": [2.055, 2.067, 2.09, 2.096, 2.1]}, "sum_of_those_bonds'_orders": 1.04, "ligand's_intrinsic_charge_e": -0.47}, {"ligand": "CO", "count": 1, "distances_Å": {"Co–C": 1.712}, "bond_order": 1.03, "relaxed_force_constant_N_per_m": 367, "ligand's_intrinsic_charge_e": -0.18}, {"ligand": "CNMe", "count": 1, "distances_Å": {"Co–C": 1.763}, "bond_order": 0.83, "relaxed_force_constant_N_per_m": 307, "ligand's_intrinsic_charge_e": 0.0}], "angles_degrees": {"C–Co–C": [91], "C–Co–Cp": [133, 136]}, "centre's_charge_e": {"intrinsic": 0.64, "Bader": 0.6}, "dipole_moment_D": 3.94, "highest_filled_level_eV": -5.22, "orbital_gap_eV": 4.86, "zero_point_energy_kJ_per_mol": 370.8, "entropy_at_298_K_J_per_mol_K": 460, "strongest_harmonic_infrared_bands_[cm⁻¹,km/mol]": [[820, 58], [1451, 63], [2075, 1028], [2263, 1262], [3048, 59]], "atoms_Å": "Co 0.000 0.000 0.000; C 0.545 -2.011 0.173; C 0.981 -1.311 1.309; C -0.171 -0.727 1.927; C -1.322 -1.106 1.199; C -0.875 -1.858 0.085; H 1.166 -2.542 -0.531; H 2.000 -1.207 1.646; H -0.159 -0.110 2.812; H -2.341 -0.834 1.423; H -1.501 -2.269 -0.692; C -0.259 0.415 -1.640; O -0.431 0.701 -2.738; C 0.547 1.635 0.367; N 0.906 2.718 0.615; C 1.350 4.020 0.895; H 1.212 4.655 0.019; H 2.409 4.012 1.158; H 0.784 4.443 1.727"}}, {"species": "CoCp(CO)", "name": "carbonyl(cyclopentadienyl)cobalt", "formula": "C6H5CoO", "spin": "triplet", "⟨S²⟩_in_ωB97M-V": 2.032, "spins_tried": ["singlet", "triplet"], "electronic_energies_of_other_low_spins_over_this_one_kJ_per_mol": {"broken-symmetry singlet (a mixture of spins, with ⟨S²⟩ = 0.99 in ωB97M-V)": {"ωB97M-V": 54.7, "PBE0-D3(BJ)": 51.3, "r²SCAN-D4": 46.6, "ωB97M(2)": 26.5}}, "starts_relaxed": {"by the learned potential": 46, "by DFT, until clearly higher": 2}, "in_PBE0-D3(BJ)": {"bonds_to_the_centre": [{"ligand": "Cp", "count": 1, "binds": "by 5 of its 5 possible donor atoms", "distances_Å": {"Co–C": [2.099, 2.143, 2.143, 2.21, 2.21]}, "sum_of_those_bonds'_orders": 0.86, "ligand's_intrinsic_charge_e": -0.66}, {"ligand": "CO", "count": 1, "distances_Å": {"Co–C": 1.77}, "bond_order": 0.97, "relaxed_force_constant_N_per_m": 302, "ligand's_intrinsic_charge_e": -0.18}], "angles_degrees": {"C–Co–Cp": [139]}, "centre's_charge_e": {"intrinsic": 0.84, "Bader": 0.7}, "centre's_intrinsic_spin_population": 1.93, "dipole_moment_D": 1.11, "highest_filled_level_eV": -6.14, "orbital_gap_eV": 4.41, "zero_point_energy_kJ_per_mol": 241.5, "entropy_at_298_K_J_per_mol_K": 366, "strongest_harmonic_infrared_bands_[cm⁻¹,km/mol]": [[529, 24], [806, 78], [815, 26], [1028, 41], [2118, 1135]], "atoms_Å": "Co 0.000 0.000 0.000; C -2.056 0.420 0.051; C -1.774 -0.519 1.085; C -1.314 -1.710 0.483; C -1.310 -1.521 -0.924; C -1.768 -0.213 -1.192; H -2.470 1.408 0.183; H -1.896 -0.351 2.144; H -1.008 -2.604 1.003; H -1.001 -2.246 -1.661; H -1.885 0.229 -2.170; C 1.683 -0.542 -0.069; O 2.734 -0.984 -0.126"}}, {"species": "CNMe", "name": "methyl isocyanide", "formula": "C2H3N", "smiles": "[C-]#[N+]C", "spin": "singlet"}], "notes_on_the_results": {"doubts": ["ωB97M-V's reaction energy is 68 kJ/mol below CCSD(T)'s 190 (both electronic), so the main value is unsure.", "The reaction energy by ωB97M(2) lies 114 kJ/mol outside the range of ωB97M-V, PBE0-D3(BJ) and r²SCAN-D4. Either side may be wrong, as where one determinant describes a species badly.", "CCSD(T) is unsure for CoCp(CO)(CNMe), whose T1 diagnostic is 0.041.", "CCSD(T) is unsure for CoCp(CO), whose T1 diagnostic is 0.040."]}, "run_times": ["search over shapes, conformers and spins, with the learned potential OrbMol-v2, 3 runs (6 to 19 atoms): 15 to 217 s each on 4 vCPUs (AMD EPYC).", "PBE0-D3(BJ) relaxations and vibrations, in the DFT code, 2 runs (13 to 19 atoms): 352 to 1,251 s each on 8 vCPUs (AMD EPYC).", "single points in four functionals, with PBE0's charges and bond orders, in the DFT code, 3 runs (13 to 19 atoms): 175 to 936 s each on 8 vCPUs (AMD EPYC).", "PBE0-D3(BJ) relaxations and vibrations, in the DFT code (6 atoms): 20 s on 4 vCPUs (AMD EPYC).", "single points in four functionals, with PBE0's charges and bond orders, in the DFT code (6 atoms): 32 s on 4 vCPUs (AMD EPYC).", "CCSD(T) in a triple-zeta basis, and MP2 in a quadruple-zeta one, in the DFT code, 2 runs (13 to 19 atoms): 749 to 915 s each on 32 vCPUs (AMD EPYC, Intel Xeon).", "CCSD(T) in a triple-zeta basis, and MP2 in a quadruple-zeta one, in the DFT code, in which at least one calculation stopped for want of memory (13 atoms): 316 s on 16 vCPUs (AMD EPYC).", "CCSD(T) in a triple-zeta basis, and MP2 in a quadruple-zeta one, in the DFT code (6 atoms): 10 s on 4 vCPUs (AMD EPYC).", "PBE0-D3(BJ) single points of the two unrelaxed fragments, in the DFT code (13 atoms): 24 s on 8 vCPUs (AMD EPYC)."]}